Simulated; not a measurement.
{"formula": "HfNb2C2", "space_group": "Immm", "property": "orbital make-up of the electronic states", "method": {"name": "r²SCAN, with Löwdin's projections of the states", "program": "our DFT code", "known_error": "In our tests on 61 crystals, our DFT code and VASP agreed within 0.05 eV on a centre and 1 point on a share nine times in ten, but another choice of orbitals often changes a share by 10 to 60% of itself, and typically moves a centre by 0.1 eV, or by 0.3 for an early metal's d and 0.7 for a metal's p."}, "notes": ["Our DFT code projects the states on free atoms' orbitals, made orthogonal by Löwdin's method, and our own script averages over energy, so counts and shares are approximate.", "A shell's centre is the mean energy of the middle 80% of its filled states, over all its element's atoms, and its marks are the means around their 10% and 90% points. Its count includes its share of the bonds, so a formally empty shell has one too.", "Energies are from the Fermi level, and states are counted down to −17 eV. A shell may have gaps between its marks, so its centre is a mean and needn't be a level. Weight in a distant band can pull a mark far out, and the centre too.", "Densities of states are of both spins, and are converged to about 5%, except beside narrow peaks and in dips. Those at the Fermi level are averaged over about 0.1 eV, so beside a steep edge they take in its tail.", "The rest of the states lies in shells that aren't named, such as most elements' outer s, or in no orbital, as between the atoms. Most metals' empty p shells aren't projected on, so their neighbours' counts and shares take in part of that weight.", "These states are calculated without spin–orbit coupling, which would split Hf 5d."], "structure": {"cell": {"a": 3.224, "b": 4.368, "c": 9.864}, "sites": [["Hf", "2a", 0, 0, 0], ["Nb", "4i", 0, 0, 0.3148], ["C", "4j", 0.5, 0, 0.1655]], "relaxed_in": "r²SCAN", "starting_structure": "a calculated one from the Alexandria database"}, "values": {"filled_shells": {"Hf 5d": {"electrons_per_atom": 2.9, "centre_eV": -2.89, "lower_mark_eV": null, "upper_mark_eV": -0.7}, "Nb 4d": {"electrons_per_atom": 4.0, "centre_eV": -3.12, "lower_mark_eV": null, "upper_mark_eV": -0.6}, "C 2p": {"electrons_per_atom": 3.2, "centre_eV": -4.06, "lower_mark_eV": -5.7, "upper_mark_eV": -2.4}}, "states_at_the_fermi_level_per_eV_per_atom": 0.27, "mean_states_per_eV_per_atom_in_ranges_from_the_fermi_level": {"−1.5 to 0 eV": 0.48, "−0.3 to 0 eV": 0.31, "0 to 0.3 eV": 0.3, "0 to 1.5 eV": 0.39}, "shares_at_the_fermi_level_percent": {"Nb 4d": 69, "Hf 5d": 18, "C 2p": 10, "the rest": 4}, "states_at_the_fermi_level_per_eV_per_atom_of_its_element": {"Hf 5d": 0.24, "Nb 4d": 0.47, "C 2p": 0.067}}, "ground_state": {"method": "r²SCAN", "program": "our DFT code", "energy_above_hull_meV_per_atom": 45, "magnetic_order": "none"}, "notes_on_the_results": {"notes": ["Part of Hf 5d lies far down, among the s bands, which pull its lower mark down to −8.7 eV, so that isn't given as a value.", "Part of Nb 4d lies far down, among the s bands, which pull its lower mark down to −8.1 eV, so that isn't given as a value.", "Within 1.5 eV of the Fermi level the density of states, per eV and atom and averaged over about 0.1 eV, is highest (0.75) at the lower end of that range. Within 1.5 eV of the Fermi level it is lowest (0.27) at +0.50 eV."]}, "run_times": {"this_property": ["Our DFT code, r²SCAN single point with density of states (5 atoms, 12×12×12 k-mesh, 21×21×21 k-mesh for the density of states): 15 s on 16 vCPUs (AMD EPYC)."]}}